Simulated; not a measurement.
{"formula": "C6H16Cu2N2O12", "space_group": "P-1", "property": "refractive index and optical absorption", "method": {"name": "r²SCAN+rVV10 by independent particles, moved to HSE06's gap, without excitons, local fields, phonons or spin–orbit coupling", "program": "dft", "known_error": "We have no test on magnets, and in our tests on 54 other crystals with direct gaps over 1.2 eV, it missed the refractive index measured below the gap by 3% on average."}, "notes": ["The onsets share the error of HSE06's gap. In our tests on nine magnetic oxides of copper, HSE06's gap was always wider than the measured one, by 1.4 eV on average.", "Coordinates of k are in the reciprocal axes of the conventional cell.", "The remaining notes are on the crystal's structure and ground state.", "r²SCAN binds monovalent Cu in oxides too weakly against divalent Cu and the metal, by about 0.1 eV for each Cu atom in our test against measurement. So it makes Cu₂O unstable against CuO and Cu, though the real one is stable.", "Without a U, the gap in r²SCAN+rVV10 of a compound with moments on an open d shell can be several times too narrow.", "r²SCAN+rVV10 can choose the wrong magnetic order, or give one to a crystal that really has none."], "caution": "Some of these results are doubtful; see the notes after them.", "structure": {"cell": {"a": 6.68, "b": 7.195, "c": 7.797, "alpha": 74.03, "beta": 89.75, "gamma": 67.2}, "sites": [["N", "2i", 0.0608, 0.3856, 0.328], ["H", "2i", 0.1057, 0.7483, 0.7975], ["H", "2i", 0.1398, 0.0688, 0.3381], ["H", "2i", 0.2968, 0.8707, 0.0783], ["H", "2i", 0.322, 0.1081, 0.7881], ["H", "2i", 0.3364, 0.7052, 0.5383], ["H", "2i", 0.4336, 0.1564, 0.6096], ["H", "2i", 0.412, 0.845, 0.6301], ["H", "2i", 0.5111, 0.674, 0.0662], ["Cu", "2i", 0.2353, 0.5363, 0.2348], ["C", "2i", 0.0224, 0.5835, 0.5272], ["C", "2i", 0.0596, 0.2297, 0.2465], ["C", "2i", 0.1834, 0.2476, 0.083], ["O", "2i", 0.1333, 0.6734, 0.4306], ["O", "2i", 0.1945, 0.1334, 0.9859], ["O", "2i", 0.268, 0.3845, 0.0506], ["O", "2i", 0.3814, 0.7173, 0.1308], ["O", "2i", 0.3905, 0.0525, 0.6919], ["O", "2i", 0.4633, 0.72, 0.5853]], "relaxed_in": "r²SCAN+rVV10", "starting_structure": "a measured one from the Crystallography Open Database"}, "values": {"refractive_index_at_long_wavelengths": 1.62, "electronic_permittivity": 2.64, "refractive_index_at_589_nm": 1.65, "refractive_index_at_589_nm_by_polarisation": {"at 53° from a": 1.46, "at 18° from b": 1.67, "at 28° from c": 1.8}, "birefringence_at_long_wavelengths": 0.296, "birefringence_at_589_nm": 0.332, "abbe_number": 33, "onset_of_direct_absorption_at_1_per_μm_eV": 4.43, "onset_above_band_gap_eV": 0.03, "onset_of_direct_absorption_at_10_per_μm_eV": 4.43, "direct_absorption_at_589_nm_per_μm": 0, "efficiency_of_an_ideal_solar_cell_0.5_μm_thick_by_direct_absorption_percent": 0.0}, "ground_state": {"method": "r²SCAN+rVV10", "program": "dft", "energy_above_hull_meV_per_atom": 108, "magnetic_order": "antiferromagnetic"}, "notes_on_the_results": {"notes": ["Every transition is moved up by 2.43 eV, which makes the least direct gap 4.43 eV, as in HSE06. The band gap in HSE06 is 4.40 eV, and without phonons nothing is absorbed between the two.", "The transition across r²SCAN+rVV10's least direct gap, at a point near k = (0.17, 0.39, −0.21), is weak: its Kane energy 2|p|²/m is 0.12 eV, as a mean over polarisations. No transition at that point up to 3.0 eV higher has a mean Kane energy of 1 eV. But absorption is strong just above that gap, so the transition across the least direct gap doesn't describe the edge.", "Some polarisation reaches 1 per μm at 4.43 eV, and at 5.96 eV all of them do, a spread of 1.53 eV. The first polarisation lies at 37° from c and the last at 60° from c, 80° apart. In between, the strongest absorption falls back to 0.00 per μm, at 4.78 eV.", "Up to 11 eV, the mean ε₂, smoothed by 0.1 eV, has 5 peaks, of which the lowest in energy and the most prominent are 2.4 at 4.5 eV, 2.1 at 6.5 eV, 1.5 at 7.8 eV and 2.7 at 9.9 eV.", "The shift exceeds the gap that it corrects, so the strength of the absorption near the edge is uncertain. Where that absorption is strong, the index is uncertain too, even at long wavelengths. In a magnet one shift for all transitions is crude, and those within an ion's own shell, which colour many such crystals, are missing. Local fields, which are strong in a molecule or a molecular ion, would lower the index most along its bonds, and can halve the birefringence, though they hardly changed a carbonate's.", "The remaining notes are on the crystal's structure and ground state.", "Its volume ends 6% smaller than in the measured structure from which it began. The calculation leaves out thermal and zero-point expansion."]}, "run_times": {"this_property": ["HSE06 single point with band energies (38 atoms, 3×3×3 k-mesh, bands at 10 k-points, spin-polarised): 95 s on 16 vCPUs (AMD EPYC).", "r²SCAN+rVV10 single point with independent-particle optics (38 atoms, 120 k-points, 60-point k-mesh for the optics, 166 bands, k·p interpolation between the k-points, spin-polarised): 2.3 min on 16 vCPUs (AMD EPYC).", "r²SCAN+rVV10 single point with independent-particle optics (38 atoms, 120 k-points, 1 k-point for the optics, 49 empty bands, spin-polarised): 2.6 min on 16 vCPUs (AMD EPYC).", "Together these used 1.7 vCPU-hours."]}}